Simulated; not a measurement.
{"formula": "Ba3V2Se8", "space_group": "R-3m", "property": "surface energy and band edges", "of": {"face": "(1 0 -1 1)", "termination": "half a plane of Ba, with BaSe at 1.24 Å beneath it as cut"}, "method": {"name": "r²SCAN+rVV10 on a slab, with HSE06 for the band edges that are marked so", "program": "dft", "known_error": "In our tests on ten faces, ionisation energies were on average 0.4 eV off in HSE06 and 0.8 in r²SCAN, and up to 1.1 and 1.7 too low (MgO), and seven faces' affinities 0.3 and 0.4 eV off on average, and up to 0.9 and 1.2; the surface energy is untested."}, "notes": ["The cut leaves half of one plane on each side, and a face that ends in a whole plane can have very different values.", "The slab is bare and stoichiometric. A learned potential (PET-OMat) chose its cut and starting positions, from which r²SCAN+rVV10 relaxed it, with its middle held. A reconstruction may have been missed."], "caution": "The crystal's structure or ground state is in some doubt; see the notes after the results.", "values": {"surface_energy_J_per_m2": 0.38, "ionisation_energy_eV": 4.37, "electron_affinity_eV": 3.4, "ionisation_energy_hse06_eV": 4.52, "electron_affinity_hse06_eV": 3.01, "gap_at_face_eV": 0.97, "tensile_surface_stress_averaged_over_directions_N_per_m": 0.2, "outer_atoms_move_out_from_slab_middle_A": {"Ba": -0.96}}, "structure": {"cell": {"a": 6.942, "c": 27.347}, "sites": [["Ba", "3a", 0, 0, 0], ["Ba", "6c", 0, 0, 0.2099], ["V", "6c", 0, 0, 0.4075], ["Se", "6c", 0, 0, 0.3251], ["Se", "18h", 0.1595, 0.8405, 0.1052]], "relaxed_in": "r²SCAN+rVV10", "starting_structure": "a calculated one from the Open Quantum Materials Database", "slab": {"atoms": 78, "thickness_A": 17.6, "surface_cell": {"a": 9.96, "b": 13.89, "gamma": 69.6}}}, "ground_state": {"method": "r²SCAN+rVV10", "program": "dft", "energy_above_hull_meV_per_atom": 14, "magnetic_order": "none"}, "notes_on_the_results": {"notes": ["The cut breaks 13.9 Ba–Se (3.45 to 3.51 Å) bonds per nm², besides 4.6 Ba–Se (4.01 Å) contacts, for the two new faces together.", "The remaining notes are on the crystal's structure and ground state.", "At its size, the gap in r²SCAN+rVV10 is typically 20 to 40% too narrow, by our tests, and can be under half the real one."]}, "run_times": {"this_property": ["The learned potential PET-OMat, first guess at the structure, which DFT may not use (13 atoms): 9 s on 4 vCPUs (AMD EPYC).", "The learned potential PET-OMat, screening and relaxations of candidate slabs, 3 runs (at most 128 atoms): from 49 s (1 face) to 10 min (13 faces) on 16 vCPUs, summing to 14 min.", "r²SCAN+rVV10 relaxation in a fixed cell, 6 runs (cell with vacuum): from 15 s (26 atoms, 16 k-points, 5 steps) to 3.5 min (78 atoms, 6 k-points, 10 steps) on 16 vCPUs, summing to 8.2 min.", "r²SCAN+rVV10 single point, 9 runs: from 10 s (26 atoms, 25 k-points, cell with vacuum) to 90 s (65 atoms, 15 k-points, cell with vacuum) on 16 vCPUs, summing to 6.5 min.", "r²SCAN+rVV10 single point, 3 runs: from 15 s (13 atoms, 100 k-points) to 27 s (13 atoms, 135 k-points) on 4 vCPUs (AMD EPYC), summing to 62 s.", "r²SCAN+rVV10 single point with band energies, 3 runs (cell with vacuum): from 31 s (39 atoms, 25 k-points, bands at 7 k-points) to 3.7 min (78 atoms, 9 k-points, bands at 14 k-points) on 16 vCPUs, summing to 6.9 min.", "r²SCAN+rVV10 single point with band energies, 2 runs (13 atoms, bands at 1 k-point): 6 s (49 k-points) and 8 s (108 k-points) on 4 vCPUs (AMD EPYC).", "HSE06 single point with band energies (13 atoms, 49 k-points, bands at 3 k-points): 32 s on 16 vCPUs (AMD EPYC).", "HSE06 single point, 3 runs (cell with vacuum): from 40 s (26 atoms, 9 k-points) to 4.4 min (39 atoms, 9 k-points) on 16 vCPUs, summing to 9.4 min.", "Together these used 12 vCPU-hours.", "These runs were for 3 cuts of its faces together."]}}